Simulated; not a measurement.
{"series": "Capture at the levels of v_Ge–H_i in germanium", "what_changes": "the charge", "about": "These values are gathered from the members' own records, and the series may have further members that aren't given here. A pair of members is compared in the methods that have both. The methods disagree on it if two put it in opposite orders, each by more than any stated margin, and it's otherwise too close to tell if one is within that margin. Signs are counted likewise. A percentage is null where the mean size is within the margin. Agreement between methods doesn't show that they're right.", "quantities": [{"quantity": "the level above the valence band, in eV", "methods_and_checks": ["DFT, in supercells of 120 to 224 sites, with the screened hybrid HSE06, r²SCAN with 1/ε∞ of exact exchange (DD-r²SCAN), the middle-range hybrid HISS and plain r²SCAN. Each has its own band edges and its own curves, along the line between the two charges' minima. A small v is a vacancy. HSE06's levels passed their lab check, missing 55 measured ones, mostly in Si, Ge and GaN, by 0.13 eV on average (10% of the gap), while HISS's and r²SCAN's failed it. HSE06's differences within a host missed by 0.14 eV, nearly their own mean size, its only three in oxides were about 0.4 eV too shallow, and no gate oxide or silicon nitride was checked."], "members": [{"member": "(0/-1)", "note": "Its own record has further notes.", "HSE06": 0.17, "HISS": 0.4}, {"member": "(-1/-2)", "note": "Its own record has further notes.", "HSE06": 0.4, "DD-r²SCAN": 0.36, "HISS": 0.53}, {"member": "(-2/-3)", "note": "Its own record has further notes. It's outside the gap in r²SCAN.", "HSE06": 0.6, "DD-r²SCAN": 0.59, "HISS": 0.81, "r²SCAN": 0.49}]}, {"quantity": "the mean of the two charges' relaxation energies, in eV", "methods_and_checks": ["DFT, in supercells of 120 to 224 sites, with the screened hybrid HSE06, r²SCAN with 1/ε∞ of exact exchange (DD-r²SCAN), the middle-range hybrid HISS and plain r²SCAN. Each has its own band edges and its own curves, along the line between the two charges' minima. A small v is a vacancy. These missed their lab check: 20 in HSE06, mostly in GaN, were too large by 0.17 eV on average (53% of their mean), as an offset and not a factor, though changes within a host were good to 28%."], "members": [{"member": "(0/-1)", "note": "Its own record has further notes."}, {"member": "(-1/-2)", "note": "Its own record has further notes."}, {"member": "(-2/-3)", "note": "Its own record has further notes. HISS's rests on an extended curve."}]}, {"quantity": "the classical barrier to capturing an electron, in eV, where the level is in the gap and the curves give one under 2.5", "methods_and_checks": ["DFT, in supercells of 120 to 224 sites, with the screened hybrid HSE06, r²SCAN with 1/ε∞ of exact exchange (DD-r²SCAN), the middle-range hybrid HISS and plain r²SCAN. Each has its own band edges and its own curves, along the line between the two charges' minima. A small v is a vacancy. These missed their lab check: half of 16 in HSE06 were 0.12 to 2.3 eV where the measured activation energy is under 0.09, so a high one doesn't show that the real capture is slow."], "members": [{"member": "(0/-1)", "note": "Its own record has further notes. HSE06's is not found, as the level stops moving. DD-r²SCAN's rests on an extended curve."}, {"member": "(-1/-2)", "note": "Its own record has further notes. HSE06's rests on an extended curve."}, {"member": "(-2/-3)", "note": "Its own record has further notes.", "HISS": 0.01}]}, {"quantity": "the classical barrier to capturing a hole, in eV, where the level is in the gap and the curves give one under 2.5", "methods_and_checks": ["DFT, in supercells of 120 to 224 sites, with the screened hybrid HSE06, r²SCAN with 1/ε∞ of exact exchange (DD-r²SCAN), the middle-range hybrid HISS and plain r²SCAN. Each has its own band edges and its own curves, along the line between the two charges' minima. A small v is a vacancy. These missed their lab check: half of 16 in HSE06 were 0.12 to 2.3 eV where the measured activation energy is under 0.09, so a high one doesn't show that the real capture is slow."], "members": [{"member": "(0/-1)", "note": "Its own record has further notes. HSE06's, DD-r²SCAN's and HISS's rest on an extended curve.", "HSE06": 0.04, "DD-r²SCAN": 0.09}, {"member": "(-1/-2)", "note": "Its own record has further notes. HSE06's is not found, as the level stops moving."}, {"member": "(-2/-3)", "note": "Its own record has further notes. HISS's rests on an extended curve."}]}]}